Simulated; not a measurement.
{"guest": "F", "face": "NiSi₂(111)", "about": "F on the face and between the atoms under it. That bears on whether it gathers at the face of a growing film of NiSi2, or is buried in it. The face was cut from the crystal with a = 5.44 Å, with Si outermost.", "coverage": "1 F atom in the cell, or 2.0 on each nm²", "method": "Plane-wave PAW DFT in VASP 6.6.1, with its usual datasets at 450 eV. rev-vdW-DF2 made the structures, from the proposals of the learned potential PET-MAD. RPBE, BEEF-vdW and r²SCAN+rVV10 are single points on those, with all lengths scaled to each one's own lattice. The face is an ideal one, in a small cell with no other defect, and energies are electronic unless they say otherwise. The slab is Ni16Si32, 10.9 Å thick with its lowest 16 atoms held, in a cell of 0.51 nm² by 24.5 Å. Its k-mesh is 3×3 for structures and 5×5 for energies, which are extrapolated from a Gaussian smearing of 0.2 eV, and have a dipole correction. The slab's runs have no spin, and each state was tested for a magnet from one start in rev-vdW-DF2. Against rev-vdW-DF2's, lengths are +0.8% in RPBE, +0.3% in BEEF-vdW, -1.0% in r²SCAN+rVV10. A depth is measured from the surface that a ball of radius 4 Å traces as it rolls over the film's nuclei. An atom is on the face where that is negative, shallow down to 2.58 Å, and deep from there to 5.16 Å.", "search": "PET-MAD relaxed 112 starts of the atom, on the face and under it, and found 8 minima that leave the other atoms on their sites. DFT relaxed the lowest few of each zone. A zone's state is the lowest that ended there. Any structure in which whole planes of the film had slid was set aside, even if lower, since these values are for the unfaulted film. PET-MAD then tried 35 bands between near minima, and 48 pushes of the atom. A top is the highest saddle that DFT converged on the lowest route that was found between two states, and was followed down on both sides. A route may begin at any site on the face whose depth is less than −0.8 Å, since moves along the face are taken to be easier. A lower state or route may exist, and a hop this near the face needn't have the bulk's barrier.", "known_errors": ["Our check against measurements, mostly quoted ones, had only lone atoms in pure metals, with no halogen and only two on a lattice site. It added the interstitials' zero-point energies. For the deepest H's energy against the enthalpy of solution in the bulk, in 14 cases (H), rev-vdW-DF2 was off by a mean 0.11 eV (24% of their mean size), and by 21% in the changes between them, which met our mark. The first figure is 42% in RPBE, 52% in BEEF-vdW and 23% in r²SCAN+rVV10. For the face's state against the deepest, beside the enthalpy of segregation, in 15 cases (C, S, Si and H), rev-vdW-DF2 was off by a mean 0.29 eV (23% of their mean size), and by 56% in the changes between them, which missed our mark. The first figure is 25% in RPBE, 25% in BEEF-vdW and 30% in r²SCAN+rVV10. Those on a lattice site were off by 0.70 eV (50%) and 0.75 eV (79%), against measurements that we had marked beforehand as weak.", "For the barriers against measured ones, most of which are of diffusion in the bulk and were set beside the inner hop's, in 15 cases (C, H, N and O), rev-vdW-DF2 was off by a mean 0.24 eV (18% of their mean size), and by 34% in the changes between them, which missed our mark. The first figure is 17% in RPBE, 19% in BEEF-vdW and 19% in r²SCAN+rVV10.", "In random samples, the differences between a case's states and tops moved by a mean 0.01 eV (1% of their mean size) and at most 0.10 eV, in 174 cases, with two more k-points each way in rev-vdW-DF2. Lone atoms' formation energies then moved by a mean 0.01 eV (1% of their mean size) and at most 0.14 eV, in 171 cases. The Bader charges' grid wasn't tested.", "Our DFT code, a second code with its own datasets, differed on the energies between states and tops by a mean 0.02 eV (1% of their mean size) and at most 0.14 eV, in 122 cases, and in r²SCAN+rVV10 by a mean 0.02 eV (1% of their mean size) and at most 0.15 eV, in 122 cases. It didn't repeat the formation energies.", "On lattice sites, a larger slab moved those differences in rev-vdW-DF2 by a mean 0.11 eV (13% of their mean size) and at most 0.53 eV, in 18 cases, and the formation energies by a mean 0.09 eV (5% of their mean size) and at most 0.59 eV, in 20 cases.", "Between the atoms, a larger slab moved those differences in rev-vdW-DF2 by a mean 0.08 eV (4% of their mean size) and at most 0.37 eV, in 9 cases, and the formation energies by a mean 0.05 eV (4% of their mean size) and at most 0.20 eV, in 9 cases.", "With three times the starts, on the same potential, 1 of 119 states and 1 of 15 tops were new or over 0.05 eV lower."], "states": {"on the face": {"formation_energy_eV": {"from": "HF less ½ H2, in the gas", "rev-vdW-DF2": -1.53, "RPBE": -1.33, "BEEF-vdW": -1.52, "r²SCAN+rVV10": -1.72, "range": "0.39 eV, 26% of their mean size", "signs": "agree"}, "in_rev-vdW-DF2": {"depth_Å": -1.63, "height_over_the_clean_face's_outermost_atoms_Å": 1.67, "nearest_neighbours_Å": {"Si": [1.63]}, "bader_charge_e": -0.84, "largest_move_of_a_film_atom_Å": 0.04, "strain_energy_of_the_film_without_its_guests_on_the_structures_mesh_eV": 0.03, "wavenumbers_cm-1": "86 98 611", "it_and_its_neighbours_Å": "F 0.00 0.00 1.67; Si 0.00 0.00 0.04"}}, "shallow": {"formation_energy_eV": {"from": "HF less ½ H2, in the gas", "rev-vdW-DF2": 1.95, "RPBE": 2.51, "BEEF-vdW": 2.15, "r²SCAN+rVV10": 2.37, "range": "0.56 eV, 25% of their mean size", "signs": "agree"}, "energy_over_that_on_the_face_eV": {"rev-vdW-DF2": 3.48, "RPBE": 3.84, "BEEF-vdW": 3.67, "r²SCAN+rVV10": 4.09, "range": "0.61 eV, 16% of their mean size", "signs": "agree"}, "in_rev-vdW-DF2": {"depth_Å": 1.7, "height_over_the_clean_face's_outermost_atoms_Å": -2.03, "nearest_neighbours_Å": {"Si": [1.86]}, "bader_charge_e": -0.95, "largest_move_of_a_film_atom_Å": 0.17, "strain_energy_of_the_film_without_its_guests_on_the_structures_mesh_eV": 0.34, "wavenumbers_cm-1": "242 262 385", "it_and_its_neighbours_Å": "F 0.00 0.00 -2.03; Si 0.00 0.00 -0.17"}}, "deep": {"formation_energy_eV": {"from": "HF less ½ H2, in the gas", "rev-vdW-DF2": 2.0, "RPBE": 2.59, "BEEF-vdW": 2.21, "r²SCAN+rVV10": 2.44, "range": "0.59 eV, 26% of their mean size", "signs": "agree"}, "energy_over_that_on_the_face_eV": {"rev-vdW-DF2": 3.52, "RPBE": 3.92, "BEEF-vdW": 3.73, "r²SCAN+rVV10": 4.15, "range": "0.63 eV, 16% of their mean size", "signs": "agree"}, "in_rev-vdW-DF2": {"depth_Å": 4.8, "height_over_the_clean_face's_outermost_atoms_Å": -5.36, "nearest_neighbours_Å": {"Si": [2.37, 2.37, 2.37, 2.37, 2.37, 2.37, 2.38, 2.4], "Ni": [2.78, 2.78, 2.78, 2.78, 2.78, 2.78]}, "bader_charge_e": -0.91, "largest_move_of_a_film_atom_Å": 0.09, "strain_energy_of_the_film_without_its_guests_on_the_structures_mesh_eV": 0.13, "wavenumbers_cm-1": "171 176 189", "it_and_its_neighbours_Å": "F 0.00 0.00 -5.36; Si -1.93 -1.12 -4.57; Si 0.00 2.24 -4.57; Si -1.94 1.12 -6.15; Si 1.94 -1.12 -4.57; Si 0.00 -2.24 -6.15; Si 1.94 1.12 -6.15; Si 0.00 0.00 -2.98; Si 0.00 0.00 -7.76; Ni -1.96 1.13 -3.74; Ni -1.95 -1.13 -6.98; Ni 0.00 2.26 -6.98; Ni 1.96 -1.13 -6.98; Ni 0.00 -2.26 -3.74; Ni 1.96 1.13 -3.74"}}}, "barriers": {"rates": "By transition-state theory for one atom, at kT/h over the highest in free energy of the top and the two states, with no tunnelling or count of equivalent paths. Only that atom vibrates, harmonically and as in rev-vdW-DF2, with modes under 50 cm⁻¹ raised to that. At a top it has the two modes across its own motion.", "°C": [200, 300, 400], "from the face to the shallow state": {"route": "PET-MAD's route has 1 saddle. DFT tried the tops of 3 routes.", "inward": {"barrier_eV": {"rev-vdW-DF2": 4.23, "RPBE": 4.57, "BEEF-vdW": 4.42, "r²SCAN+rVV10": 4.96, "range": "0.73 eV, 16% of their mean size"}, "rev-vdW-DF2_zero_point_change_to_the_top_eV": -0.01, "rev-vdW-DF2_prefactor_at_300_°C_per_s": "1.2e+12", "log10_rate_constant_per_s": {"rev-vdW-DF2": [-32.9, -25.1, -19.5], "RPBE": [-36.6, -28.1, -22.1], "BEEF-vdW": [-34.9, -26.7, -20.9], "r²SCAN+rVV10": [-40.7, -31.5, -25.0], "range": [7.8, 6.4, 5.5]}}, "outward": {"barrier_eV": {"rev-vdW-DF2": 0.75, "RPBE": 0.73, "BEEF-vdW": 0.74, "r²SCAN+rVV10": 0.87, "range": "0.14 eV, 18% of their mean size"}, "rev-vdW-DF2_zero_point_change_to_the_top_eV": -0.01, "rev-vdW-DF2_prefactor_at_300_°C_per_s": "4.9e+12", "log10_rate_constant_per_s": {"rev-vdW-DF2": [4.8, 6.2, 7.2], "RPBE": [5.0, 6.4, 7.3], "BEEF-vdW": [4.9, 6.3, 7.3], "r²SCAN+rVV10": [3.5, 5.1, 6.3], "range": [1.5, 1.3, 1.0]}}, "top_in_rev-vdW-DF2": {"depth_Å": 1.24, "height_over_the_clean_face's_outermost_atoms_Å": -1.51, "nearest_neighbours_Å": {"Si": [1.8, 1.98]}, "bader_charge_e": -0.97, "largest_move_of_a_film_atom_Å": 0.51, "strain_energy_of_the_film_without_its_guests_on_the_structures_mesh_eV": 1.73, "wavenumbers_cm-1": "308 379", "it_and_its_neighbours_Å": "F 0.00 0.00 -1.51; Si -1.24 -1.30 -1.59; Si 0.83 0.03 0.29"}, "minima_on_its_two_sides_in_rev-vdW-DF2": {"outer": {"is": "on the face", "depth_Å": -1.63, "eV_against_the_top_on_the_structures_mesh": -4.14}, "inner": {"is": "shallow", "depth_Å": 1.7, "eV_against_the_top_on_the_structures_mesh": -0.68}}}, "from the shallow state to the deep state": "Unknown, which doesn't show that it's high. The path has a hump, at which no saddle was found."}, "doubts": ["Some of these results are doubtful; see the notes after them."], "notes_on_the_results": {"doubts": ["The top before the shallow state has a whole plane of the film shifted sideways by 0.3 Å, so its energy may depend on the slab's size.", "The top before the shallow state isn't on PET-MAD's lowest route, which gave none in DFT, so it may be too high. The search hadn't ended after 170 DFT calculations."]}, "run_times": ["rev-vdW-DF2 single points on a crystal at several volumes in VASP (3 atoms): 471 s on 16 vCPUs (AMD EPYC).", "RPBE single points on a crystal at several volumes in VASP (3 atoms): 51 s on 16 vCPUs (AMD EPYC).", "BEEF-vdW single points on a crystal at several volumes in VASP (3 atoms): 430 s on 16 vCPUs (AMD EPYC).", "r²SCAN+rVV10 single points on a crystal at several volumes in VASP (3 atoms): 172 s on 16 vCPUs (AMD EPYC).", "a search with the learned potential PET-MAD, 5 runs (48 to 49 atoms): 19 to 2,369 s each on 16 vCPUs (AMD EPYC, Intel Xeon).", "rev-vdW-DF2 relaxation of a slab in VASP, with the learned potential PET-MAD choosing the steps, 9 runs (48 to 49 atoms): 324 to 1,059 s each on 16 vCPUs (AMD EPYC).", "rev-vdW-DF2 single point on a slab in VASP, with Bader's charges by critic2, 5 runs (48 to 49 atoms): 316 to 442 s each on 16 vCPUs (AMD EPYC, Intel Xeon).", "RPBE, BEEF-vdW and r²SCAN+rVV10 single points on a slab in VASP, 5 runs (48 to 49 atoms): 1,096 to 1,857 s each on 16 vCPUs (AMD EPYC, Intel Xeon).", "rev-vdW-DF2 test for spin in VASP (48 atoms): 600 s on 16 vCPUs (AMD EPYC).", "rev-vdW-DF2 test for spin, force constants of a guest, and single point without it in VASP, 4 runs (49 atoms): 908 to 2,194 s each on 16 vCPUs (AMD EPYC, Intel Xeon).", "rev-vdW-DF2 search for a saddle in VASP, with the learned potential PET-MAD choosing the steps, 10 runs (49 atoms): 437 to 1,794 s each on 16 vCPUs (AMD EPYC, Intel Xeon).", "rev-vdW-DF2 band between two minima in VASP, with the learned potential PET-MAD choosing the steps, 2 runs (49 atoms): 5,128 to 9,759 s each on 32 vCPUs (AMD EPYC, Intel Xeon).", "rev-vdW-DF2 relaxations from a saddle's two sides in VASP, with the learned potential PET-MAD choosing the steps (49 atoms): 1,626 s on 16 vCPUs (AMD EPYC).", "rev-vdW-DF2 relaxation of a molecule, and its single points in four functionals, in VASP, 2 runs (2 atoms): 132 to 278 s each on 16 vCPUs (AMD EPYC, Intel Xeon)."]}